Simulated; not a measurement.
{"material": "amorphous Si₃₅Ba₃₃Al₃₂ oxynitride with 24% N", "family": "silicate glasses and oxynitrides", "design": {"base": "Al", "second": "Si", "second_percent": 35, "third": "Ba", "third_percent": 33, "fourth": null, "fourth_percent": 0, "nitrogen": 24}, "nominal_atomic_percent": {"Al": 13.63, "Ba": 14.05, "N": 13.78, "O": 43.63, "Si": 14.9}, "method": "One cell of this glass, which learned potentials quenched from the melt and DFT then relaxed. One cell's values scatter about the glass's. Springs kept the hot anions from pairing. So fast a quench leaves more disorder than a real glass has, and the composition may really crystallise or unmix. VASP then calculated the cells in r²SCAN+rVV10 at one k-point, without spin. A cell counts as relaxed if no force is over 0.15 eV/Å. A learned potential proposes how the ions follow a strain or a field, and directions in which it slides are pinned. That can leave one cell's modulus a fifth too high. The moduli are Voigt's averages, an upper bound. Neighbours are counted within 1.32 times the cation's usual distance to its three nearest anions, and their means are over the cations. The mean bond length averages each kind of bond's median. The formation energy is from the elements' crystals and molecules, whose runs had their own cutoff and k-meshes, with no correction. The electrons' responses are plain r²SCAN's. The spectrum is of independent electrons on a finer mesh, with the empty bands raised by HSE06's shift. Tauc's line is fitted where α is 30,000 to 200,000 per cm, and no gap is given where it ends well below the cells' lowest transitions. The index is at 633 nm, from ε∞ in a finite field, with that spectrum's dispersion.", "check_against_measurements": {"summary": "Against measurements on dense films and bulk glasses of oxides and oxynitrides, this method's mean error, and its root-mean-square error in a change, were: density 1% low and 5% (45 cases); Young's modulus 18% low and 21% (29 cases); index 1% high and 3% (34 cases); dielectric constant κ 3% low and 37% (76 cases); Tauc gap 13% low and 23% (31 cases, and 1 with no value). Over amorphous materials of all sorts, they were 1% high and 2% for 50 bond lengths, and 1% high and 13% for 53 coordination numbers. No formation energy or thermal conductivity was compared.", "properties": {"density": {"bar": "met", "least_change_taken_as_resolved": "12%"}, "Young's modulus": {"bar": "missed, with an error in a change of 21% (23% among films), against a bar of 11% and 64% for predicting no change", "least_change_taken_as_resolved": "26%"}, "refractive index": {"bar": "missed, with an error in a change of 4.1% among films, against a bar of 3.5% and 19% for predicting no change", "least_change_taken_as_resolved": "7%"}, "dielectric constant κ": {"bar": "missed, with an error in a change of 37% (45% among films), against a bar of 15% and 90% for predicting no change", "least_change_taken_as_resolved": "45%"}, "Tauc gap": {"bar": "missed, with an error in a change of 23%, against a bar of 9% and 39% for predicting no change", "least_change_taken_as_resolved": "26%"}, "mean bond length": {"bar": "missed, with an error in a change of 2.7% among films, against a bar of 2% and 22% for predicting no change", "least_change_taken_as_resolved": "4%"}, "mean coordination number": {"bar": "missed, with an error in a change of 13% (15% among films), against a bar of 10% and 69% for predicting no change", "least_change_taken_as_resolved": "17%"}}}, "atoms_in_the_cell": {"Al": 14, "Ba": 14, "N": 14, "O": 44, "Si": 15}, "density_g_per_cm3": 3.954, "youngs_modulus_gpa": 86.654, "mean_coordination": 5.14, "mean_bond_length_angstrom": 2.268, "formation_energy_ev_per_atom": -2.714, "static_dielectric_constant": 10.496, "refractive_index": 1.773, "tauc_gap_ev": 4.573, "bulk_modulus_gpa": 66.377, "shear_modulus_gpa": 33.785, "electronic_dielectric_constant": 3.065, "hse06_gap_between_levels_at_gamma_ev": 3.764, "failures": [], "structure_from_the_learned_potential": {"cubic_cell_side_angstrom": 11.541, "positions_angstrom": {"Al": [[2.098, 10.309, 2.942], [6.22, 8.208, 7.754], [6.578, 0.529, 2.435], [4.27, 6.307, 7.975], [6.315, 4.39, 4.418], [1.489, 4.544, 0.911], [2.551, 11.366, 8.115], [7.219, 7.177, 3.366], [5.832, 0.323, 5.472], [0.124, 9.002, 8.628], [9.397, 9.397, 7.719], [10.449, 4.342, 11.311], [5.061, 7.119, 4.872], [3.495, 4.785, 5.242]], "Ba": [[1.467, 3.9, 8.707], [3.459, 7.226, 1.755], [8.467, 10.097, 11.363], [7.761, 6.018, 10.46], [10.525, 6.651, 2.556], [1.597, 8.054, 5.708], [3.397, 2.365, 2.795], [11.527, 1.446, 6.314], [10.266, 1.76, 2.122], [5.758, 3.209, 8.137], [0.445, 0.131, 10.614], [4.468, 10.621, 11.325], [9.258, 10.197, 4.12], [9.414, 6.336, 6.276]], "N": [[3.611, 8.262, 10.598], [5.681, 6.96, 9.007], [1.9, 10.304, 1.151], [11.141, 8.427, 0.564], [3.513, 9.867, 4.126], [9.529, 3.553, 9.983], [9.711, 4.275, 1.406], [7.806, 3.597, 3.477], [8.827, 1.9, 8.261], [5.092, 6.083, 0.037], [5.61, 8.107, 3.387], [1.81, 9.831, 8.908], [6.559, 0.641, 7.106], [10.886, 8.499, 7.047]], "O": [[1.908, 0.3, 3.921], [9.594, 0.934, 10.928], [2.244, 10.981, 6.395], [6.547, 6.072, 4.65], [3.171, 4.246, 0.623], [1.219, 6.254, 0.576], [5.116, 3.333, 10.852], [9.111, 10.992, 6.915], [10.225, 9.819, 9.296], [10.761, 10.814, 1.667], [1.525, 1.234, 8.459], [5.808, 1.625, 1.258], [1.312, 4.251, 2.627], [8.184, 0.073, 2.207], [0.887, 7.643, 9.77], [4.027, 4.874, 6.904], [4.657, 4.032, 4.123], [2.033, 3.827, 5.113], [3.472, 6.422, 4.574], [5.157, 7.395, 6.558], [6.579, 11.165, 9.717], [4.222, 0.302, 8.587], [0.521, 3.593, 11.369], [6.2, 10.313, 4.8], [4.181, 0.826, 5.238], [0.684, 9.143, 3.145], [3.661, 4.938, 9.498], [6.78, 3.308, 5.749], [7.27, 2.12, 10.535], [5.447, 9.761, 7.723], [11.276, 2.903, 4.266], [2.795, 7.324, 8.084], [8.689, 7.864, 3.964], [5.379, 10.771, 2.381], [10.57, 6.071, 10.777], [10.686, 3.85, 7.405], [0.098, 5.629, 4.624], [8.164, 4.689, 7.975], [7.072, 3.929, 0.892], [6.265, 8.5, 11.22], [7.978, 8.364, 7.653], [7.793, 6.027, 2.166], [6.567, 1.294, 4.104], [8.708, 1.522, 5.544]], "Si": [[9.348, 3.633, 8.27], [7.646, 2.433, 4.687], [0.321, 9.631, 1.502], [3.015, 11.276, 5.023], [6.337, 2.706, 0.171], [2.502, 8.315, 9.377], [0.177, 7.159, 11.204], [8.253, 0.822, 7.078], [8.182, 4.433, 2.006], [5.146, 7.485, 10.566], [5.197, 9.715, 3.651], [4.251, 4.775, 11.015], [5.749, 11.197, 8.357], [8.831, 1.992, 10.029], [0.697, 4.189, 4.194]]}}, "structure_relaxed_by_dft": {"cubic_cell_side_angstrom": 11.5, "positions_angstrom": {"Al": [[2.058, 10.28, 2.919], [6.191, 8.165, 7.744], [6.544, 0.546, 2.42], [4.246, 6.272, 7.983], [6.326, 4.394, 4.411], [1.485, 4.492, 0.917], [2.545, 11.334, 8.091], [7.195, 7.179, 3.319], [5.787, 0.336, 5.438], [0.127, 8.973, 8.601], [9.361, 9.35, 7.699], [10.431, 4.305, 11.254], [5.055, 7.097, 4.862], [3.485, 4.757, 5.239]], "Ba": [[1.469, 3.94, 8.617], [3.425, 7.154, 1.789], [8.462, 10.058, 11.375], [7.771, 6.006, 10.395], [10.513, 6.628, 2.574], [1.612, 8.019, 5.706], [3.412, 2.35, 2.819], [11.493, 1.432, 6.267], [10.268, 1.756, 2.102], [5.727, 3.177, 8.107], [0.444, 0.202, 10.561], [4.452, 10.579, 11.269], [9.298, 10.207, 4.097], [9.352, 6.306, 6.229]], "N": [[3.584, 8.212, 10.604], [5.65, 6.935, 9.013], [1.841, 10.343, 1.13], [11.096, 8.371, 0.554], [3.478, 9.841, 4.091], [9.506, 3.52, 9.933], [9.712, 4.269, 1.399], [7.804, 3.604, 3.459], [8.799, 1.889, 8.206], [5.093, 6.052, 0.086], [5.571, 8.081, 3.357], [1.81, 9.81, 8.898], [6.526, 0.635, 7.069], [10.855, 8.471, 7.012]], "O": [[1.834, 0.292, 3.926], [9.548, 0.913, 10.895], [2.221, 10.928, 6.384], [6.56, 6.078, 4.629], [3.173, 4.214, 0.655], [1.213, 6.196, 0.564], [5.101, 3.331, 10.789], [9.077, 10.933, 6.891], [10.183, 9.771, 9.277], [10.648, 10.727, 1.68], [1.529, 1.262, 8.41], [5.761, 1.624, 1.237], [1.318, 4.224, 2.638], [8.168, 0.145, 2.214], [0.89, 7.618, 9.729], [3.975, 4.841, 6.912], [4.664, 4.024, 4.13], [2.036, 3.77, 5.113], [3.465, 6.391, 4.562], [5.141, 7.336, 6.554], [6.575, 11.112, 9.669], [4.21, 0.315, 8.56], [0.532, 3.522, 11.335], [6.155, 10.281, 4.783], [4.131, 0.837, 5.207], [0.681, 9.079, 3.111], [3.631, 4.955, 9.493], [6.793, 3.305, 5.737], [7.232, 2.098, 10.469], [5.403, 9.714, 7.694], [11.201, 2.912, 4.261], [2.788, 7.307, 8.065], [8.667, 7.894, 3.887], [5.35, 10.747, 2.36], [10.55, 6.019, 10.685], [10.642, 3.858, 7.344], [0.151, 5.627, 4.649], [8.123, 4.688, 7.956], [7.073, 3.905, 0.864], [6.237, 8.487, 11.219], [7.949, 8.306, 7.651], [7.773, 6.013, 2.135], [6.506, 1.315, 4.076], [8.682, 1.486, 5.492]], "Si": [[9.311, 3.622, 8.227], [7.629, 2.425, 4.647], [0.293, 9.593, 1.477], [2.972, 11.229, 5.003], [6.314, 2.694, 0.149], [2.497, 8.293, 9.364], [0.179, 7.111, 11.146], [8.221, 0.806, 7.032], [8.174, 4.421, 1.982], [5.129, 7.452, 10.573], [5.161, 9.685, 3.628], [4.237, 4.76, 11.0], [5.731, 11.153, 8.316], [8.798, 1.966, 9.973], [0.704, 4.169, 4.201]]}}, "run_times": ["melt and quench on the learned potential PET-MAD-S 1.6 (with VASP's single points, to correct its pressure), 6 runs (99 to 103 atoms): 4,812 to 11,141 s each on 4 vCPUs (AMD EPYC, Intel Xeon).", "r²SCAN+rVV10 relaxation in VASP, 6 runs (99 to 103 atoms): 323 to 1,337 s each on 16 vCPUs (AMD EPYC, Intel Xeon).", "r²SCAN response to a field in VASP, 4 runs (101 to 103 atoms): 905 to 2,277 s each on 16 vCPUs (AMD EPYC, Intel Xeon).", "r²SCAN+rVV10 force constants in VASP, 4 runs (101 to 103 atoms): 517 to 973 s each on 16 vCPUs (AMD EPYC).", "r²SCAN+rVV10 elastic constants in VASP, 6 runs (99 to 103 atoms): 1,105 to 1,644 s each on 16 vCPUs (AMD EPYC, Intel Xeon).", "HSE06 levels in VASP, 4 runs (101 to 103 atoms): 195 to 459 s each on 16 vCPUs (AMD EPYC, Intel Xeon).", "r²SCAN optical spectrum in VASP, 4 runs (101 to 103 atoms): 548 to 1,045 s each on 16 vCPUs (AMD EPYC, Intel Xeon)."]}